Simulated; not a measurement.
{"formula": "TlSbP2S6", "space_group": "P2_1", "property": "doping limits", "method": {"name": "r²SCAN+rVV10 supercells of the charged native defects, at one k-point, corrected for their size, and set against HSE06's band edges", "program": "VASP 6.6.1, with our DFT code for the band edges and the permittivity, and pydefect 0.10.1 for the correction", "known_error": "Where two crystals' limits differed by 0.75 eV or more, the one with the lower value had reached the higher measured carrier density in 26 of 26 p-type pairs, mostly against three oxides, and 36 of 47 n-type ones, and in wide gaps the limits can be too hopeful by 0.7 eV or more."}, "notes": ["A limit is the Fermi level at which the first of these native defects costs nothing, and says nothing of whether a dopant dissolves or is shallow.", "The remaining notes are on the crystal's structure and ground state.", "The gap in r²SCAN+rVV10 is typically 20 to 30% too narrow, by our tests."], "values": {"host_band_gap_eV": 2.63, "p_type_limit_above_valence_band_eV": 0.51, "n_type_limit_below_conduction_band_eV": null, "growth_for_these_limits": "the best for each doping"}, "structure": {"cell": {"a": 6.592, "b": 7.667, "c": 9.597, "beta": 91.13}, "sites": [["Tl", "2a", 0.1898, 0, 0.006], ["Sb", "2a", 0.3159, 0.7119, 0.4834], ["P", "2a", 0.1939, 0.2917, 0.3259], ["P", "2a", 0.3002, 0.5106, 0.1916], ["S", "2a", 0.0707, 0.7062, 0.7529], ["S", "2a", 0.0897, 0.6964, 0.2291], ["S", "2a", 0.1683, 0.4069, 0.5206], ["S", "2a", 0.3309, 0.4247, 0.0003], ["S", "2a", 0.4123, 0.1014, 0.3245], ["S", "2a", 0.441, 0.0863, 0.6991]], "relaxed_in": "r²SCAN+rVV10", "starting_structure": "a calculated one from the Materials Project"}, "ground_state": {"method": "r²SCAN+rVV10", "program": "our DFT code", "energy_above_hull_meV_per_atom": 0, "magnetic_order": "none"}, "notes_on_the_results": {"notes": ["The limits are from vacancies of Tl, Sb, P and S; the vacancy of a whole P₂S₆ group; interstitial Tl, Sb, P and S; the antisites Tl on Sb, Tl on P, Tl on S, Sb on Tl, Sb on P, Sb on S, P on Tl, P on Sb, P on S, S on Tl, S on Sb and S on P. Of the sites of S, only three were calculated. Net charges are in brackets, with any spin. The elements' usual charges are no guide here, so each is taken with its electrons paired at growing charges of both signs, up to one that is too great for it, and beyond 4 only as far as its ions' full charges lead. Unpaired electrons are tried where one of those states has a level for them. A listed state needn't be the defect's stable one anywhere in the gap, and at a high charge may include carriers that the host traps beside it. A defect that rebuilds its bonds in a way that wasn't calculated may cost less, which would make a limit too hopeful. No group was calculated as an interstitial. The supercell has 60 atoms, and its images lie 10.1 Å apart. There, at one mean-value k-point, away from Γ, VASP relaxed 419 defect structures with PBEsol, and then, with r²SCAN+rVV10, each defect's best at each charge that it held. A relaxation stops, often at its first step in the second functional, once it is predicted to gain under 4 meV more in the first or 8 meV in the second, and that gain is counted. One that runs out of steps may have up to 50 meV left. The size correction (after Kumagai and Oba) uses a static permittivity of 13 to 24 by axis.", "Aligned by the mean electrostatic potential, HSE06's valence-band top lies 0.26 eV below r²SCAN+rVV10's, and its conduction-band bottom 0.22 eV above r²SCAN+rVV10's, whose gap is 2.15 eV with the supercell's settings. These values leave out spin–orbit coupling, which narrows the ground state's gap by 0.06 eV. HSE06 can make a gap this wide too narrow, and both limits too hopeful. In our tests the limits were up to 0.7 eV too hopeful in main-group oxides and nitrides, and the gaps fell shortest in salts, while those of titanates and a tantalate were about right. The chemical potentials are bounded by the crystal's competing phases, calculated in our DFT code with r²SCAN+rVV10 at 0 K. Any lower form of its own formula is ignored.", "p-type limit: 0.51 eV, counted from the valence-band top into the gap. With the Fermi level there, Sb on Tl (2+) costs nothing. This is in the growth that favours p-type doping most, with chemical potentials, counted from the elements at 0 K, of −1.28 eV for Tl, −0.97 eV for Sb, −0.36 eV for P and −0.15 eV for S, in equilibrium with solid P₄S₁₀ from the Materials Project, solid Tl₂P₂S₆ from the Materials Project and solid TlSbP₂S₇ (structure by analogy).", "In that growth, with the Fermi level at the valence-band top, the formation energies, in the order in which the donors would pin it, are −1.02 eV for Sb on Tl (2+), −0.95 eV for interstitial Sb (3+), −0.79 eV for interstitial Sb (5+), −0.63 eV for interstitial Sb (4+, spin 1/2), −0.46 eV for interstitial Tl (3+), −0.45 eV for interstitial P (3+), −0.26 eV for P on Tl (2+), −0.32 eV for Tl on S (3+), −0.16 eV for the S vacancy (2+), −0.31 eV for P on Tl (4+), −0.11 eV for interstitial P (4+, spin 1/2), −0.03 eV for interstitial Tl (2+, spin 1/2), −0.08 eV for P on S (5+), −0.01 eV for P on Tl (3+, spin 1/2), 0.03 eV for Sb on S (5+), 0.06 eV for the S vacancy (4+), 0.11 eV for interstitial S (4+), 0.17 eV for the P₂S₆ vacancy (4+), 0.23 eV for P on S (4+, spin 1/2), 0.38 eV for interstitial P (5+), 0.17 eV for interstitial S (2+), 0.38 eV for Sb on S (3+), 0.44 eV for interstitial S (3+, spin 1/2), 0.61 eV for Sb on S (4+, spin 1/2), 0.89 eV for Tl on S (5+), 0.60 eV for P on S (3+), 0.49 eV for interstitial P (2+, spin 1/2), 0.53 eV for Tl on S (2+, spin 1/2), 0.81 eV for S on P (3+), 1.14 eV for Tl on P (4+), 0.58 eV for interstitial Sb (2+, spin 1/2), 1.00 eV for S on Tl (3+), 0.34 eV for S on Tl (+), 1.35 eV for Sb on P (4+), 0.75 eV for S on P (2+, spin 1/2), 0.77 eV for Sb on P (2+), 0.39 eV for interstitial Tl (+), 1.23 eV for the P₂S₆ vacancy (3+, spin 1/2), 0.44 eV for the P vacancy (+), 0.46 eV for the S vacancy (+, spin 1/2), 0.95 eV for P on S (2+, spin 1/2), 0.48 eV for Tl on S (+), 1.49 eV for Tl on P (3+, spin 1/2), 0.52 eV for Sb on Tl (+, spin 1/2), 0.55 eV for interstitial S (+, spin 1/2), 1.19 eV for S on Tl (2+, spin 1/2), 1.20 eV for Sb on S (2+, spin 1/2), 1.92 eV for Sb on P (3+, spin 1/2), 0.94 eV for P on Tl (+, spin 1/2), 1.92 eV for Tl on P (2+), 1.04 eV for interstitial P (+), 1.14 eV for S on P (+), 2.55 eV for the P₂S₆ vacancy (2+), 1.38 eV for interstitial Sb (+), 1.41 eV for S on Sb (+), 1.48 eV for P on S (+), 1.77 eV for Sb on S (+), 2.16 eV for Sb on P (+, spin 1/2), 2.91 eV for Tl on P (+, spin 1/2) and 4.06 eV for the P₂S₆ vacancy (+, spin 1/2). Where a defect costs more at a greater charge, by these energies it never takes that charge with the Fermi level in the gap. For Sb on S (7+) and P on S (7+) there is only a rough estimate from PBEsol, by which each would pin the Fermi level later. Sb on Tl (2+) has 6 S at 2.58 to 3.52 Å and 2 P at 3.17 to 3.70 Å, where Tl had 9 S at 3.21 to 3.48 Å and 3 P at 3.71 to 3.89 Å (of which 1 P is now 4.53 Å away and 3 S are now 3.70 to 3.96 Å away), and lies 0.7 Å off the site.", "n-type limit: not settled, since the whole cell rearranged around one form of the P vacancy (4−, spin 1/2), which might pin first. The structures that did settle put it at 0.93 eV or more, counted from the conduction-band bottom into the gap. With the Fermi level at that value, the Tl vacancy (−) and Tl on Sb (2−) cost nothing. This is with chemical potentials, counted from the elements at 0 K, of −1.08 eV for Tl, −0.13 eV for Sb, 0.00 eV for P and −0.44 eV for S, in equilibrium with elemental P, solid SbPS₄ from the Materials Project and solid Sb₂S₃ from the Materials Project.", "In that growth, with the Fermi level at the conduction-band bottom, the formation energies, in the order in which the acceptors would pin it, are −0.93 eV for the Tl vacancy (−), −1.86 eV for Tl on Sb (2−), −0.89 eV for P on S (−), −2.33 eV for the Sb vacancy (3−), −2.79 eV for the Sb vacancy (4−, spin 1/2), −3.15 eV for the P vacancy (5−), −1.89 eV for the P vacancy (3−), −1.79 eV for S on Tl (3−), −2.71 eV for the Sb vacancy (5−), −2.09 eV for the P vacancy (4−, spin 1/2), −0.88 eV for the S vacancy (2−), −1.27 eV for S on P (3−), −1.21 eV for Sb on S (3−), −0.81 eV for Sb on S (2−, spin 1/2), −0.97 eV for the S vacancy (3−, spin 1/2), −1.28 eV for Tl on P (4−), −0.28 eV for Sb on S (−), −1.11 eV for the S vacancy (4−, spin 1), −0.54 eV for the Sb vacancy (2−, spin 1/2), −0.64 eV for P on Sb (3−, spin 1/2), −0.63 eV for S on Sb (3−), −0.82 eV for S on Sb (4−, spin 1/2), −0.35 eV for Sb on P (2−), −0.35 eV for P on Sb (2−), −0.64 eV for P on Sb (4−), −0.78 eV for S on Sb (5−), −0.58 eV for P on Tl (4−), −0.65 eV for the P₂S₆ vacancy (5−, spin 1/2), −0.23 eV for S on Tl (2−, spin 1/2), −0.21 eV for the P vacancy (2−, spin 1/2), −0.35 eV for the P₂S₆ vacancy (4−), −0.24 eV for Tl on S (3−), −0.07 eV for P on S (2−, spin 1/2), −0.05 eV for Sb on P (4−), −0.01 eV for the S vacancy (−, spin 1/2), 0.00 eV for Tl on Sb (−, spin 1/2), 0.01 eV for Sb on P (3−, spin 1/2), 0.07 eV for Tl on P (3−, spin 1/2), 0.23 eV for Tl on S (4−, spin 1/2), 0.19 eV for P on S (3−), 0.27 eV for interstitial P (3−), 0.27 eV for Tl on P (2−), 0.28 eV for S on P (2−, spin 1/2), 0.29 eV for P on Tl (2−), 0.31 eV for interstitial S (2−), 0.56 eV for the P₂S₆ vacancy (3−, spin 1/2), 0.41 eV for S on Sb (2−, spin 1/2), 0.24 eV for P on Sb (−, spin 1/2), 0.72 eV for interstitial Tl (3−), 0.52 eV for interstitial Tl (2−, spin 1/2), 0.68 eV for Tl on S (2−, spin 1/2), 0.38 eV for interstitial P (−), 0.52 eV for the P vacancy (−), 0.59 eV for S on Sb (−), 1.19 eV for interstitial P (2−, spin 1/2), 1.39 eV for the P₂S₆ vacancy (2−), 0.80 eV for S on Tl (−), 0.81 eV for Sb on P (−, spin 1/2), 0.94 eV for the Sb vacancy (−), 1.03 eV for Tl on S (−), 1.12 eV for S on P (−), 1.16 eV for P on Tl (−, spin 1/2), 1.20 eV for interstitial Sb (−), 1.21 eV for interstitial Tl (−), 1.59 eV for interstitial S (−, spin 1/2), 1.98 eV for Tl on P (−, spin 1/2) and 2.46 eV for the P₂S₆ vacancy (−, spin 1/2). Where a defect costs more at a greater charge, by these energies it never takes that charge with the Fermi level in the gap. For interstitial Sb (3−), interstitial S (4−), a lower form of Tl on P (3−, spin 1/2), a lower form of Tl on S (3−), P on Tl (3−) and S on P (5−) there is only a rough estimate from PBEsol, by which each would pin the Fermi level later. Around the Tl vacancy (−), its 9 nearest S (at first 3.21 to 3.48 Å away) move by under 0.05 Å on average, and its 3 nearest P (at first 3.71 to 3.89 Å away) move by under 0.05 Å on average.", "The Tl vacancy (+), the Sb vacancy (+), the P vacancy (3+), the P vacancy (2+), the S vacancy (3+), Tl on Sb (2+), Tl on Sb (+), Tl on S (4+), Sb on Tl (4+), Sb on Tl (3+), P on Sb (2+), P on Sb (+), S on Sb (3+) and S on Sb (2+) are left out, since each doesn't hold that charge here, and takes electrons from the valence band or from distant atoms. The Tl vacancy (3−), the Tl vacancy (2−), the S vacancy (5−), Tl on Sb (4−), Tl on Sb (3−), Sb on Tl (2−), Sb on Tl (−), S on Tl (5−), S on Tl (4−), S on Sb (7−), S on Sb (6−) and S on P (7−) are left out, since each doesn't hold that charge here, and gives electrons to the conduction band or to distant atoms. Whether a defect holds a charge was tested only in PBEsol or r²SCAN, so a state that is left out might be held with the Fermi level between r²SCAN's band edge and HSE06's. A hole or an electron in a wide orbital that is made of a band's own states is taken to move with that band's edge from r²SCAN to HSE06. The formation energies above include that change, which is 0.26 eV for interstitial Sb (4+, spin 1/2), 0.53 eV for interstitial P (5+), 0.26 eV for interstitial P (4+, spin 1/2), 0.26 eV for interstitial S (3+, spin 1/2), 0.53 eV for Tl on S (5+), 0.26 eV for Tl on S (2+, spin 1/2), 0.26 eV for Sb on P (3+, spin 1/2), 0.26 eV for P on Tl (3+, spin 1/2), 0.26 eV for S on Tl (2+, spin 1/2), 0.26 eV for the Sb vacancy (2−, spin 1/2), 0.43 eV for interstitial Tl (3−), 0.22 eV for Tl on S (4−, spin 1/2) and 0.43 eV for P on S (3−)."]}, "run_times": {"this_property": ["Our DFT code, r²SCAN single point (20 atoms, 24 k-points): 18 s on 4 vCPUs (AMD EPYC).", "Our DFT code, r²SCAN single point (20 atoms, 80 k-points): 13 s on 16 vCPUs (AMD EPYC).", "Our DFT code, r²SCAN single point with band energies, 3 runs (20 atoms, 24 k-points): from 12 s (bands at 20 k-points) to 23 s (bands at 74 k-points) on 16 vCPUs (AMD EPYC), summing to 51 s.", "Our DFT code, HSE06 single point with band energies (20 atoms, 24 k-points, bands at 3 k-points): 1.8 min on 32 vCPUs (Intel Xeon).", "Our DFT code, r²SCAN single point with band energies (20 atoms, 36 k-points, bands at 4 k-points): 36 s on 4 vCPUs (Intel Xeon).", "Our DFT code, r²SCAN DFPT Γ-point phonons, permittivity and Born charges with their ground state (20 atoms, 36 k-points, further k-points of its own for the field's response): 67 s on 16 vCPUs (AMD EPYC).", "pydefect, finite-size charge corrections, 547 runs: 1 to 4 s each on 4 vCPUs, summing to 21 min.", "Our DFT code, r²SCAN DFPT permittivity and Born charges with their ground state (20 atoms, 36 k-points, further k-points of its own for the field's response): 11 min on 4 vCPUs (AMD EPYC 7R43).", "Our DFT code, RPA@r²SCAN dielectric matrix at one q-point with its ground state (20 atoms, 2 k-points, 2,023 empty bands, 150 eV screening cutoff): 2.7 min on 16 vCPUs (Intel Xeon).", "Our DFT code, DD-RSH-CAM single point (20 atoms, 24 k-points): 2.6 min on 32 vCPUs (Intel Xeon).", "Our DFT code, DD-RSH-CAM's screened stand-in single point with band energies (20 atoms, 24 k-points, bands at 3 k-points): 2.4 min on 32 vCPUs (Intel Xeon).", "Its runs, timed or not, include those on the perfect crystal, and any on an element, but not those behind its hull of competing phases."]}}